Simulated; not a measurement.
{"formula": "SrBi5O9", "space_group": "P1", "property": "orbital make-up of the electronic states", "method": {"name": "r²SCAN+rVV10, with Löwdin's projections of the states", "program": "our DFT code", "known_error": "In our tests on 61 crystals, our DFT code and VASP agreed within 0.05 eV on a centre and 1 point on a share nine times in ten, but another choice of orbitals often changes a share by 10 to 60% of itself, and typically moves a centre by 0.1 eV, or by 0.3 for an early metal's d and 0.7 for a metal's p."}, "notes": ["Our DFT code projects the states on free atoms' orbitals, made orthogonal by Löwdin's method, and our own script averages over energy, so counts and shares are approximate.", "A shell's centre is the mean energy of the middle 80% of its filled states, over all its element's atoms, and its marks are the means around their 10% and 90% points. Its count includes its share of the bonds, so a formally empty shell has one too.", "What a shell has below the lowest energy that is counted, as in the 2s bands of N, O and F, is left out, so its count can be short.", "Energies are from the Fermi level, and states are counted down to −12 eV, or −17 for Bi 6s. A shell may have gaps between its marks, so its centre is a mean and needn't be a level. Weight in a distant band can pull a mark far out, and the centre too.", "Densities of states are of both spins, and are converged to about 5%, except beside narrow peaks and in dips. Those at the Fermi level are averaged over about 0.1 eV, so beside a steep edge they take in its tail.", "The rest of the states lies in shells that aren't named, such as most elements' outer s, or in no orbital, as between the atoms. Most metals' empty p shells aren't projected on, so their neighbours' counts and shares take in part of that weight.", "The empty d shell of Sr is projected on for the shares, and not for the counts.", "The d shell of Sr is wide enough to take in part of the neighbours' states, so its weight at the Fermi level can be too high.", "These states are calculated without spin–orbit coupling, which would split Bi 6p."], "caution": "The crystal's structure or ground state is in some doubt; see the notes after the results.", "values": {"filled_shells": {"Bi 6s": {"electrons_per_atom": 1.6, "centre_eV": -9.43, "lower_mark_eV": -11.5, "upper_mark_eV": -2.2}, "Bi 6p": {"electrons_per_atom": 1.4, "centre_eV": -4.72, "lower_mark_eV": -6.3, "upper_mark_eV": -2.5}, "O 2p": {"electrons_per_atom": 5.0, "centre_eV": -3.49, "lower_mark_eV": -6.4, "upper_mark_eV": -1.9}}, "states_at_the_fermi_level_per_eV_per_atom": 0.044, "mean_states_per_eV_per_atom_in_ranges_from_the_fermi_level": {"−1.5 to 0 eV": 0.097, "−0.3 to 0 eV": 0.048, "0 to 0.3 eV": 0.044, "0 to 1.5 eV": 0.072}, "shares_at_the_fermi_level_percent": {"O 2p": 59, "Bi 6s": 25, "Bi 6p": 9, "Sr 4d": 1, "the rest": 6}, "states_at_the_fermi_level_per_eV_per_atom_of_its_element": {"Sr 4d": 0.008, "Bi 6s": 0.034, "Bi 6p": 0.012, "O 2p": 0.043}}, "structure": {"cell": {"a": 4.01, "b": 6.848, "c": 10.253, "alpha": 68.67, "beta": 79.32, "gamma": 89.12}, "sites": [["Sr", "1a", 0, 0, 0], ["Bi", "1a", 0.2619, 0.561, 0.6375], ["Bi", "1a", 0.3793, 0.0172, 0.3161], ["Bi", "1a", 0.5051, 0.5062, 0.9607], ["Bi", "1a", 0.6658, 1.0379, 0.6505], ["Bi", "1a", 1.0003, 0.5045, 0.3151], ["O", "1a", 0.0708, 0.5998, 0.0886], ["O", "1a", 0.1377, 0.3935, 0.8586], ["O", "1a", 0.1962, 1.0276, 0.5853], ["O", "1a", 0.4422, 0.1608, 0.0956], ["O", "1a", 0.7286, 0.7825, 0.2795], ["O", "1a", 0.5698, 0.9602, 0.8663], ["O", "1a", 0.6504, 0.6882, 0.7029], ["O", "1a", 0.6802, 0.3831, 0.5758], ["O", "1a", 0.7623, 0.2184, 0.3268]], "relaxed_in": "r²SCAN+rVV10", "starting_structure": "a calculated one from the Alexandria database"}, "ground_state": {"method": "r²SCAN+rVV10", "program": "our DFT code", "energy_above_hull_meV_per_atom": 105, "magnetic_order": "none"}, "notes_on_the_results": {"notes": ["Within 1.5 eV of the Fermi level the density of states, per eV and atom and averaged over about 0.1 eV, is highest (0.38) at the lower end of that range. Unaveraged, it is under 0.002, as in a gap or a very light band, from about −1.25 to −0.90 eV.", "The remaining notes are on the crystal's structure and ground state.", "The crystal's relaxation moved far from the starting structure.", "The crystal's strongest bonds, judged by their lengths, formed layers before its relaxation, and now form a three-dimensional network.", "Started from a learned potential's guess instead, DFT relaxes the crystal into another form, with space group P1 and 16.81 Å³ per atom, which is 23 meV per atom lower, and which the energy above the hull doesn't count.", "Another structure of this formula, one from the Materials Project in space group P1 too but with its atoms arranged differently, lies 10 meV per atom below the crystal.", "The ground state's Fermi level lies about 0.9 eV above a gap of about 0.4 eV, with 1 electron between them for every 15 atoms."]}, "run_times": {"this_property": ["Our DFT code, r²SCAN+rVV10 single point with density of states, 2 runs (15 atoms, 216 k-points, 1,190-point k-mesh for the density of states): 2.7 to 3.0 min each on 16 vCPUs (AMD EPYC).", "Of these, the runs added for the analysis of the shells (methods run: r²SCAN+rVV10) used 43 vCPU-minutes.", "Of these, the runs added for the analysis of the Fermi level (methods run: r²SCAN+rVV10) used 48 vCPU-minutes.", "A calculation may also rest on runs that weren't added for it."]}}